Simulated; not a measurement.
{"formula": "Ca2TiVO6", "space_group": "C2/m", "property": "Bader charges", "method": {"name": "r²SCAN+U (U = 1.4 eV on Ti and 1 eV on V), with Bader's analysis of the density", "program": "our DFT code", "known_error": "In our tests on over 100 crystals, our DFT code's and VASP's mean charges of an element differed by 0.01 e in the median, and by about 0.3 e at most, in perchlorates, where our DFT code's match a calculation with all the electrons."}, "notes": ["A Bader charge is not an oxidation state: in a salt it's usually smaller, and in an alloy it also counts how the atoms share the space.", "Our own script averages the atoms' charges, and gives any maximum of the density on a bond between two like atoms of a non-metal or metalloid to those atoms.", "The remaining notes are on the crystal's structure and ground state.", "r²SCAN+U can choose the wrong magnetic order, or give one to a crystal that really has none.", "A U can give moments to a compound with one d electron that really has none, as it does the metal SrVO₃, and VO₂, whose ions really pair."], "values": {"mean_charges_e": {"Ca": 1.61, "Ti": 2.37, "V": 2.23, "O": -1.3}, "mean_basin_volumes_Å3": {"Ca": 11.4, "Ti": 6.6, "V": 6.6, "O": 12.3}}, "structure": {"cell": {"a": 9.222, "b": 5.422, "c": 5.431, "beta": 125.8}, "sites": [["Ca", "4i", 0.2499, 0, 0.7628], ["Ti", "2a", 0, 0, 0], ["V", "2d", 0, 0.5, 0.5], ["O", "4i", 0.2576, 0, 0.3388], ["O", "8j", 0.0447, 0.2493, 0.7963]], "relaxed_in": "r²SCAN+U (U = 1.4 eV on Ti and 1 eV on V)", "starting_structure": "a calculated one from the Alexandria database"}, "ground_state": {"method": "r²SCAN+U", "program": "our DFT code", "energy_above_hull_meV_per_atom": 17, "magnetic_order": "antiferromagnetic"}, "notes_on_the_results": {"notes": ["The remaining notes are on the crystal's structure and ground state.", "Another structure of this formula, one from Alexandria in space group P2_1/c, lies 11 meV per atom below the crystal."]}, "run_times": {"this_property": ["Our DFT code, r²SCAN+U single point with Bader charges (20 atoms, 192 k-points, spin-polarised): 39 s on 16 vCPUs (AMD EPYC)."]}}